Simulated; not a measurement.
{"formula": "La4ZnIn2", "space_group": "R-3m", "property": "magnetic ground state among collinear orders", "method": {"name": "r²SCAN", "program": "dft", "known_error": "On metals with no moment on V to Ni or in an f shell in our tests, it told rightly whether a magnet has a net moment or is an antiferromagnet in 4 of 7, gave moments to 7 of 18 that have no magnetic order, and made weak magnets' moments several times too large. Its competing phases and elements may have used any of our builds. Put on one zero, their energies agreed within 0.13 meV per atom in nine of ten, but about one magnetic run in fifty ended in another state."}, "notes": ["The moments are spins alone, and a site's is that within a sphere whose radius is about 0.4 of its atom's shortest bond.", "A label such as La1 counts that element's sites, in the structure's order."], "caution": "Some of these results are doubtful; see the notes after them.", "values": {"magnetic_order": "antiferromagnetic", "kind_of_order_is_decided_in_this_method": false, "net_moment_μB_per_formula_unit": 0.0, "site_moments_μB": {"La1": [0.09, -0.09], "La2": [0.18, -0.18], "Zn": [0.06, -0.06], "In": [0.03, -0.03]}, "list_of_orders": [{"order": "the ground state's order (spins opposed in all of the La1–La1 pairs at 3.89 Å)", "energy_meV_per_magnetic_atom": -0.1}, {"order": "parallel spins", "energy_meV_per_magnetic_atom": 0}, {"order": "no moments", "energy_meV_per_magnetic_atom": 5.2}]}, "structure": {"cell": {"a": 5.478, "c": 26.758}, "sites": [["La", "6c", 0, 0, 0.1245], ["La", "6c", 0, 0, 0.3753], ["Zn", "3a", 0, 0, 0], ["In", "6c", 0, 0, 0.2498]], "relaxed_in": "r²SCAN", "starting_structure": "a calculated one from the Alexandria database"}, "ground_state": {"method": "r²SCAN", "program": "dft", "energy_above_hull_meV_per_atom": 97}, "notes_on_the_results": {"notes": ["By their coarse meshes of k-points, the list's energies can be several meV off.", "The magnetic order is undecided, since the lowest states are too close to rank with confidence. One of them has a net moment of 1.5 μB per formula unit, and the values are for another. Spins are parallel out to 3.86 Å, and opposed in all of the La1–La1 pairs at 3.88 Å and in half of the La1–La2 pairs at 5.47 Å. DFT often gives a metal weak moments that the real one lacks, so this one's may not be real.", "This is the lowest state found from 19 collinear starts. The list's distances and energies, per La, are from rougher runs with fewer k-points, on the structure relaxed from parallel spins. With the two compared states relaxed and with the full k-points, this state lies 1.4 meV per La below parallel spins."]}}